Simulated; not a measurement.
{"step": "Ru(CH3CH)* → Ru* + CH3CH*", "face": "Ru(0001)", "about": "Part of a network of reactions for the thermal atomic layer deposition of Ru on itself. The slab was cut from the crystal at rev-vdW-DF2's lattice (a = 2.711, c = 4.276 Å), and is 6.4 Å thick, with its lowest 50% of atoms held. In rev-vdW-DF2's tests of this slab with Cl, CO and an adatom, a finer k-mesh than the energies' moved an energy of adsorption by up to 0.01 eV (0.5%), a wider cell (where the site was the same) by 0.01 eV (0.6%), and more held layers by 0.07 eV (3.3%), where the percentages are of those energies' mean size.", "method": "Plane-wave PAW DFT in our DFT code. rev-vdW-DF2 made the structures and vibrations, from starts that learned potentials proposed, and r²SCAN+rVV10, optB88-vdW and RPBE are single points on those structures. optB88-vdW is close kin to rev-vdW-DF2, so their agreement shows little, and RPBE has no dispersion, so it binds large fragments too weakly. A star marks what is adsorbed. Each fragment is alone in its cell on a clean face, where a film that grows is crowded and rough. Energies are electronic, with no zero-point energy unless they say so. The slab is Ru64, with its lowest 32 atoms held, in a cell of 1.02 nm² by 22.5 Å, with a dipole correction. Its k-mesh is 2×2 shifted for structures and 3×3 shifted for energies, which are extrapolated from a Gaussian smearing of 0.2 eV. Each energy had a search for lower electronic states. rev-vdW-DF2's also tested for a magnet, and the other methods have spin only where it found one. Wavenumbers are with the slab held still, so by the reduced mass the stretch of a bond to one of its atoms is too low, by up to about half where that atom is much the lighter. Reactants and products are each at their lowest found, and apart, from runs that aren't among those timed here. Atoms count as bonded within 1.22 times the sum of their covalent radii plus 0.1 Å, and hollows of different stacking aren't told apart.", "search": "The learned potential PET-MAD began 18 scans and 40 guesses with the bonds half made, and refined the lowest, which it also tried at 24 other places. DFT tried 2 of the lowest paths, and a lower one may exist. Moves between sites and conformers are taken to be faster than the step. One calculator jumped between all these structures, which is the likely cause of any warning on its trajectory's energy.", "known_errors": ["Against 15 barriers of small molecules on Ru, Rh, Ir and NiAl, derived from measurements (three are those of functionals that match molecular beams, one of them RPBE), the mean absolute error was 0.41 eV (46% of the mean size) in rev-vdW-DF2, 0.50 (55%) in r²SCAN+rVV10, 0.35 (39%) in optB88-vdW and 0.16 (18%) in RPBE. On average rev-vdW-DF2 put the 7 from the gas 0.56 eV (77%) too low, the 5 splittings on the surface 0.29 eV (31%) too low and the 3 recombinations 0.28 eV (22%) too high. In rev-vdW-DF2, 29 differences between them of over 0.2 eV (0.87 on average) were 58% off, and 86% had the right sign. So rev-vdW-DF2 missed our pass mark (0.2 eV and 25%, with differences under 50% off and 85% right in sign). RPBE met it. Trends between faces are barely tested. No measured case had a halogen, a precursor or a large ligand, or was on Mo or a silicide.", "In all 26 whole reactions that were checked against tabulated enthalpies (of metal halides, carbonyls and RuO₄), all four methods put the way from the gaseous precursor to the film too far uphill, by a mean 1.6 to 1.9 eV a molecule (47% to 57% of the mean size). Their spread doesn't show this error, and how it's shared among the steps is unknown.", "A random 162 steps were searched again on PET-MAD alone, about three times as hard and from another seed. In rev-vdW-DF2 its top was over 0.1 eV lower (about 14% of a typical barrier) in 24, and that much higher in 11. Only 10 of the lower ones were converged saddles that lead to the products, and those were at most 0.5 eV lower.", "As a test of the program alone, VASP made r²SCAN+rVV10 single points on the same structures for 1099 steps of smaller fragments without spin. Its barriers differed from our DFT code's by a mean 0.004 eV (0.6% of their mean size), and by at most 0.03."], "outcome": "The top is a saddle that was converged on DFT's forces, with a negative curvature along its mode. DFT relaxations from its two sides gave the structures before and after it. Those could stop at 0.05 eV/Å, so either may be a shelf and no true minimum.", "top_above_the_reactants_eV": {"rev-vdW-DF2": 0.32, "r²SCAN+rVV10": 0.38, "optB88-vdW": 0.39, "RPBE": 0.42, "range": "0.10 eV, 26% of their mean size (0.07 eV without RPBE)"}, "reaction_energy_eV": {"rev-vdW-DF2": -0.19, "r²SCAN+rVV10": -0.17, "optB88-vdW": -0.12, "RPBE": -0.12, "range": "0.07 eV, 47% of their mean size (0.07 eV without RPBE)", "signs": "agree"}, "rates": {"about": "By transition-state theory, at kT/h over the highest in free energy of the top and the two sides, with no tunnelling, diffusion or count of equivalent paths. Where two fragments meet, a constant is per site, and is to be multiplied by both coverages. The adsorbate's atoms vibrate harmonically on a rigid slab, with imaginary modes and those under 50 cm⁻¹ raised to that, which understates the entropy of what is loosely bound.", "°C": [200, 300, 400], "forward": {"rev-vdW-DF2_zero_point_change_to_the_top_eV": -0.05, "rev-vdW-DF2_prefactor_over_the_top_at_300_°C_per_s": "5.8e+12", "log10_rate_constant_per_s": {"rev-vdW-DF2": [9.8, 10.4, 10.8], "r²SCAN+rVV10": [9.2, 9.9, 10.3], "optB88-vdW": [9.2, 9.8, 10.3], "RPBE": [8.8, 9.5, 10.0], "range": [1.0, 0.9, 0.8], "range_without_RPBE": [0.6, 0.6, 0.5]}}, "backward": {"rev-vdW-DF2_zero_point_change_to_the_top_eV": 0.0, "rev-vdW-DF2_prefactor_over_the_top_at_300_°C_per_s": "7.1e+12", "log10_rate_constant_per_s": {"rev-vdW-DF2": [7.3, 8.3, 9.0], "r²SCAN+rVV10": [6.9, 8.0, 8.7], "optB88-vdW": [7.4, 8.4, 9.1], "RPBE": [7.1, 8.1, 8.8], "range": [0.5, 0.4, 0.4], "range_without_RPBE": [0.5, 0.4, 0.4]}}}, "in_rev-vdW-DF2": {"apart": {"Ru(CH3CH)*": "Ru to 3 Ru; C to 1 Ru", "Ru*": "Ru to 3 Ru", "CH3CH*": "C to 3 Ru; H to 1 Ru"}, "along_the_path": {"before": {"eV_against_the_top_on_the_structures_mesh": -0.22, "parting_Ru1–C2_Å": 2.06, "bonded": "Ru to 3 Ru; C to 2 Ru; H to 1 Ru"}, "top": {"eV_against_the_top_on_the_structures_mesh": 0.0, "parting_Ru1–C2_Å": 2.48, "bonded": "Ru to 3 Ru; C to 3 Ru; H to 1 Ru"}, "after": {"eV_against_the_top_on_the_structures_mesh": -0.14, "parting_Ru1–C2_Å": 3.04, "bonded": "Ru to 3 Ru; C to 3 Ru; H to 1 Ru"}}, "at_the_top": {"bonds_to_the_slab_Å": {"Ru1–Ru(s)": [2.34, 2.4, 2.45], "C2–Ru(s)": [2.06, 2.28, 2.39], "H3–Ru(s)": [1.9]}, "own_bonds_Å": {"Ru1–C2": 2.48, "C2–H3": 1.18, "C2–C4": 1.53, "C4–H5": 1.11, "C4–H6": 1.1, "C4–H7": 1.1}, "bader_charge_e": -0.36, "bader_charges_e": {"Ru1": 0.05, "C2": -0.46, "H3": -0.02, "C4": 0.03, "H5": -0.0, "H6": 0.03, "H7": 0.02}, "work_function_eV": {"clean": 5.3, "with_it": 4.55}, "d_band_centre_of_the_bonded_atoms_when_clean_eV": -1.46, "largest_move_of_a_slab_atom_Å": 0.17, "wavenumbers_cm-1": "217i 111 114 123 128 153 211 267 435 602 959 971 998 1339 1376 1408 1419 2172 2883 2943 3005", "structure_Å": "Ru1 0.00 0.00 1.77; C2 1.34 -2.08 1.65; H3 0.32 -2.63 1.85; C4 2.12 -2.23 2.95; H5 1.52 -1.89 3.82; H6 2.39 -3.28 3.13; H7 3.04 -1.63 2.93; Ru(s) -1.38 -0.82 0.06; Ru(s) 0.12 1.71 0.09; Ru(s) 1.56 -0.78 0.06; Ru(s) 0.12 -3.14 0.03; Ru(s) 2.80 -3.09 0.05"}}, "run_times": ["a search for a fragment's poses with the learned potential PET-MAD (71 atoms): 142 s on 16 vCPUs (AMD EPYC).", "a search for a step's saddles with the learned potential PET-MAD (71 atoms): 634 s on 16 vCPUs (AMD EPYC).", "rev-vdW-DF2 search for a saddle and its ends in our DFT code, with the learned potential PET-MAD choosing the steps (71 atoms): 452 s on 16 vCPUs (AMD EPYC).", "rev-vdW-DF2 relaxation of a slab in our DFT code (64 atoms): 29 s on 16 vCPUs (AMD EPYC).", "rev-vdW-DF2 single point on a slab in our DFT code, with a search for lower electronic states, 3 runs (64 to 71 atoms): 16 to 310 s each on 16 vCPUs (AMD EPYC).", "r²SCAN+rVV10 single point on a slab in our DFT code, with a search for lower electronic states, 2 runs (64 to 71 atoms): 130 to 167 s each on 16 vCPUs (AMD EPYC).", "optB88-vdW single point on a slab in our DFT code, with a search for lower electronic states, 2 runs (64 to 71 atoms): 32 to 40 s each on 16 vCPUs (AMD EPYC).", "RPBE single point on a slab in our DFT code, with a search for lower electronic states, 2 runs (64 to 71 atoms): 24 to 36 s each on 16 vCPUs (AMD EPYC).", "rev-vdW-DF2 force constants of an adsorbate by finite differences in our DFT code, 2 runs (71 atoms): 225 to 254 s each on 16 vCPUs (AMD EPYC)."]}